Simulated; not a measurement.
{"formula": "Sr2SnO4", "space_group": "P4_2/ncm", "property": "relaxed structure and formation energy", "method": {"name": "r²SCAN", "program": "dft", "known_error": "On oxides and halides in our tests, it missed measured formation enthalpies by 0.07 eV per atom and volumes by 1% on average. Its competing phases and elements may have used one too. Put on one zero, their energies agreed within 0.13 meV per atom in nine of ten, but about one magnetic run in fifty ended in another state."}, "notes": ["The values with spin–orbit coupling rest on a further run, with no atom moved. All the others leave it out.", "The hull is built from a list of measured and predicted phases of these elements, in the same method. Most of those were relaxed by a learned potential and then loosely by DFT, which in a few left the potential's cell as it was.", "A label such as O1 counts that element's sites, in the structure's order.", "The formation energy is relative to fcc Sr (ferromagnetic in r²SCAN, unlike the real metal; the moments lower that metal by about 8 meV per Sr atom), grey Sn and O₂ molecules.", "The gap in r²SCAN is typically 20 to 30% too narrow, by our tests."], "values": {"formation_energy_eV_per_atom": -2.642, "energy_above_hull_meV_per_atom": 0, "cohesive_energy_eV_per_atom": 5.24, "band_gap_eV": 3.62, "gap_is_direct": true, "least_direct_gap_eV": 3.62, "density_g_per_cm3": 5.71, "volume_Å3_per_atom": 14.88, "magnetic_order": "none", "formation_energy_with_spin_orbit_eV_per_atom": -2.639, "band_gap_with_spin_orbit_eV": 3.62, "least_direct_gap_with_spin_orbit_eV": 3.62, "dimensions_of_bonding": 3, "is_polar": false, "nearest_neighbours_Å": {"Sn–O": 2.04, "Sr–O": 2.41}, "neighbours": {"Sr": "9 O at 2.41 to 3.17 Å", "Sn": "6 O (2 at 2.04 and 4 at 2.06 Å) [SnO₆ octahedron]", "O1": "2 Sn at 2.04 Å (180° apart) and 4 Sr at 2.75 Å", "O2": "2 Sn at 2.06 Å (163° apart) and 4 Sr (2 at 2.62 and 2 at 2.90 Å)", "O3": "1 Sn at 2.06 Å and 5 Sr (1 at 2.41, 2 at 2.62 and 2 at 3.17 Å)"}, "shortest_distances_of_other_pairs_Å": {"Sr–Sn": 3.36, "Sr–Sr": 3.68}, "lowest_mixture_of_other_formulas": [{"formula": "Sr3Sn2O7", "space_group": "Cmcm", "share_of_atoms": 0.857, "formation_energy_eV_per_atom": -2.574, "structure_is_from": "the Materials Project"}, {"formula": "SrO", "space_group": "Fm-3m", "share_of_atoms": 0.143, "formation_energy_eV_per_atom": -2.976, "structure_is_from": "the Materials Project"}], "energy_above_that_mixture_meV_per_atom": -11}, "measured": ["Measured on Sr2SnO4 (Cmce): optical gap 4.6 eV (roughly, at an unstated temperature, by optical absorption)."], "structure": {"origin_choice": 2, "cell": {"a": 5.773, "c": 12.502}, "sites": [["Sr", "8i", 0.0116, 0.0116, 0.1468], ["Sn", "4c", 0, 0, 0.5], ["O", "4a", 0.75, 0.25, 0], ["O", "4e", 0.25, 0.25, 0.4753], ["O", "8i", 0.0364, 0.0364, 0.6628]], "relaxed_in": "r²SCAN", "before_relaxation": {"source": "a calculated one from the Materials Project", "space_group": "Pccn", "cell": {"a": 5.735, "b": 5.803, "c": 12.553}, "sites": [["Sr", "8e", 0.0066, 0.0125, 0.3532], ["Sn", "4a", 0, 0, 0], ["O", "4c", 0.25, 0.25, 0.021], ["O", "4d", 0.25, 0.75, 0.4902], ["O", "8e", 0.0176, 0.0437, 0.8371]]}}, "notes_on_the_results": {"notes": ["DFT reaches this structure both by itself and after a learned potential has taken the relaxation's first steps. No distortion of lower symmetry was looked for, except any that an order of spins or orbitals brings, so the crystal may be unstable against one.", "The crystal's relaxation began in space group Pccn with 28 atoms in the primitive cell, and ended within 0.03 Å of the higher symmetry of space group P4_2/ncm.", "Through its 9 O, Sr shares faces with 5 Sr and 4 Sn, edges with 4 Sr, and corners with 8 Sr and 1 Sn. Through its 6 O, Sn shares faces with 8 Sr, and corners with 2 Sr and 4 Sn (Sn–O–Sn 163 to 180°).", "Another structure of this formula, one from the Materials Project in space group Pccn, lies 1 meV per atom above the crystal, which counts as a tie, and has nearly the same volume.", "The relaxed crystal is itself among the listed phases, one from the Materials Project, and the Materials Project or the COD lists a sample in that entry's space group, which needn't be the relaxed crystal's.", "No moments survive from a start with parallel spins.", "The band gap is direct, at Γ."]}, "run_times": {"relaxation_and_ground_state": ["r²SCAN single point, 3 runs (28 atoms): from 13 s (18 k-points) to 25 s (24 k-points, spin-polarised) on 4 vCPUs, summing to 58 s.", "r²SCAN relaxation, 3 runs (28 atoms): from 10 s (18 k-points, 5 steps) to 24 s (100 k-points, 2 steps) on 16 vCPUs, summing to 49 s.", "r²SCAN single point with band energies (28 atoms, 24 k-points, bands at 56 k-points): 17 s on 16 vCPUs (AMD EPYC).", "r²SCAN single point with band energies (28 atoms, 24 k-points, bands at 4 k-points): 17 s on 4 vCPUs (AMD EPYC).", "r²SCAN+SOC single point with band energies (28 atoms, 18 k-points, bands at 11 k-points): 21 s on 16 vCPUs (AMD EPYC).", "Together these used 28 vCPU-minutes."]}}